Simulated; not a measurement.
{"material": "amorphous Sb₁₀Se₆₉Te₂₁", "nominal_atomic_percent": {"Sb": 10.0, "Se": 69.0, "Te": 21.0}, "how_its_cells_were_made": "A learned potential (a NEP) cooled 6 melts of about 100 atoms (starting temperature 1200 K) at 0.7 K/ps, under 0.3 GPa, and another, PET-MAD, annealed them. VASP, in r²SCAN+rVV10 without spin, then relaxed each glass's atoms and volume at 0 K. The melts were cooled under a load, which was chosen to bring six trial glasses near their measured densities. So fast a quench leaves more disorder than a real glass has, and the composition may really crystallise or unmix.", "cell": "Number 4 of 6. One cell's values scatter about the glass's.", "atoms_in_the_cell": {"Sb": 10, "Se": 69, "Te": 21}, "structure": {"method": "A learned potential's quench, last relaxed in r²SCAN+rVV10 by our DFT code.", "cubic_cell_side_angstrom": 14.664, "positions_angstrom": {"Sb": [[4.36, 7.9, 1.01], [12.77, 2.89, 3.64], [5.54, 11.05, 10.45], [10.91, 1.81, 12.41], [13.28, 3.44, 9.73], [6.45, 9.34, 3.84], [10.8, 13.49, 14.47], [10.96, 6.4, 3.63], [0.56, 10.06, 8.26], [10.98, 3.55, 6.8]], "Se": [[0.28, 9.28, 5.76], [12.74, 0.36, 13.59], [3.58, 0.38, 13.55], [3.94, 1.85, 4.94], [3.05, 13.71, 0.78], [6.79, 12.68, 8.92], [7.83, 10.87, 2.26], [12.27, 7.77, 7.27], [12.58, 4.26, 12.26], [12.48, 12.58, 1.88], [1.31, 7.33, 8.27], [0.5, 0.6, 11.52], [4.46, 9.13, 13.35], [9.25, 14.31, 11.98], [3.56, 6.28, 11.94], [4.33, 10.07, 2.49], [0.83, 12.86, 7.24], [8.91, 4.91, 5.73], [9.65, 0.98, 4.53], [11.42, 5.07, 8.86], [7.26, 5.39, 0.23], [8.06, 10.94, 13.22], [12.0, 13.32, 6.24], [13.04, 4.72, 5.48], [1.72, 2.56, 1.93], [12.62, 9.29, 5.45], [7.16, 1.77, 13.76], [14.02, 14.43, 2.18], [4.45, 2.75, 10.63], [10.77, 12.53, 3.54], [14.42, 3.73, 1.76], [1.74, 11.53, 11.88], [9.38, 7.93, 7.73], [9.41, 8.91, 5.52], [1.66, 1.7, 13.27], [1.78, 2.01, 5.71], [4.12, 4.42, 7.66], [6.14, 12.21, 12.74], [7.05, 8.08, 8.59], [0.52, 10.46, 2.75], [10.18, 1.13, 0.98], [12.34, 6.46, 0.17], [10.93, 4.18, 2.3], [9.1, 7.35, 2.04], [1.85, 7.2, 0.86], [5.87, 13.65, 3.42], [12.92, 7.88, 13.06], [12.73, 9.34, 8.96], [4.92, 0.43, 1.89], [6.31, 11.07, 5.85], [12.88, 7.62, 2.18], [1.05, 10.19, 0.5], [12.48, 12.39, 10.8], [7.52, 9.04, 14.53], [9.6, 6.53, 11.98], [3.41, 10.29, 7.2], [0.26, 13.8, 4.27], [0.18, 6.66, 10.18], [13.67, 1.99, 7.07], [7.55, 9.35, 10.56], [8.62, 2.71, 8.73], [7.83, 0.72, 1.1], [7.48, 4.77, 9.0], [3.31, 4.27, 2.86], [12.3, 11.33, 12.88], [1.89, 3.82, 7.42], [11.65, 1.45, 9.94], [1.79, 1.18, 9.58], [5.82, 3.59, 14.46]], "Te": [[9.75, 14.45, 6.93], [3.27, 13.9, 8.9], [10.02, 12.68, 10.12], [4.44, 6.59, 6.32], [1.92, 6.26, 3.25], [13.58, 14.29, 8.15], [4.0, 8.29, 8.53], [0.78, 12.52, 14.06], [5.74, 0.29, 10.03], [2.18, 8.94, 12.16], [7.87, 2.75, 4.77], [8.89, 11.39, 6.05], [10.8, 9.12, 12.39], [7.29, 7.01, 12.71], [0.15, 5.02, 13.26], [2.19, 12.18, 3.71], [6.82, 1.34, 7.45], [6.53, 4.05, 11.26], [1.89, 4.73, 10.97], [4.68, 14.14, 5.74], [10.16, 9.77, 2.46]]}}, "density": {"method": "The volume that VASP's r²SCAN+rVV10 gave after the learned potential's quench.", "known_error": "It was about 4% under the measured density in 32 chalcogenide glasses and films.", "g_per_cm3": 4.92}, "thermal_conductivity": {"method": "Calculated by the harmonic theory of Allen and Feldman, in r²SCAN+rVV10 without spin, by our plane-wave PAW DFT code. That relaxed the cell's atoms again at its volume, to 0.003 eV/Å, and found its force constants by perturbation theory, at 300 eV and Γ. They were interpolated to 4×4×4 wavevectors. The long-ranged forces of the Born charges are left out in this cell, where the filled and empty levels at that k-point, which may be a defect's, lie within 0.5 eV, and the levels there are smeared by 0.05 eV. A mode's diffusivity sums its couplings to the others by the heat flux, and we gave that sum's delta function a Gaussian's standard deviation of 0.31 meV, which is four spacings of the lower half of the modes. The modes have Bose–Einstein statistics, and the structure is frozen at every temperature. Anharmonicity, the long free paths of sound waves, any electrons' heat and a film's interfaces are left out.", "known_error": "It usually reads low, and it failed its check on changes. For about 35 chalcogenide glasses and films at room temperature, it gave a median of about 0.75 of the measured value, and 0.6 to 1.15 for eight in ten. Most bulk selenides read about 0.7, as did Ge₂Sb₂Te₅, the best-measured film, while one laboratory's films and two Te-rich glasses mostly read high. It followed the changes among bulk Ge–Ga–Se glasses, but among like tellurides it did worse than assuming none. Other temperatures are unchecked, and many such glasses soften or crystallise below 600 K.", "cautions": ["Some of these results are doubtful; see the notes after them."], "at_300_k_w_per_m_k": 0.145, "along_x_y_and_z_at_300_k_w_per_m_k": [0.148, 0.148, 0.138], "by_temperature_w_per_m_k": {"100 K": 0.135, "150 K": 0.141, "200 K": 0.143, "250 K": 0.144, "300 K": 0.145, "400 K": 0.146, "500 K": 0.146, "600 K": 0.146}, "notes_on_the_results": {"cautions": ["In this cell, some interpolated modes away from Γ are imaginary, and are left out."]}}, "run_times": ["r²SCAN+rVV10 relaxation, perturbation theory and Allen–Feldman sums in our DFT code (100 atoms): 1,167 s on 16 vCPUs (AMD EPYC)."]}